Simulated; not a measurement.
{"formula": "SrLaCoO4", "space_group": "Cmcm", "property": "electric field gradients and quadrupole couplings", "method": {"name": "r²SCAN+U (U = 2.3 eV on Co)", "program": "dft", "known_error": "In our tests on 74 crystals, none a known magnet or with a U, 83 quadrupole couplings lay typically 10% from the measured ones, but small ones can be far off, and in four salts with nearly degenerate d orbitals Fe's Mössbauer splittings were mostly 1.6 to 3 times too large."}, "notes": ["The gradients are for atoms at rest. Vzz is the tensor's principal value of largest size. A coupling is the size of eQVzz/h, for the isotope's tabulated quadrupole moment Q (Stone, IAEA, INDC(NDS)-0833, 2021). A site's number counts its element's sites in the structure's order.", "The remaining notes are on the crystal's structure and ground state.", "In a compound of low-spin Fe, Co or Ni without moments, the gap in r²SCAN+U can be too wide as well as too narrow."], "values": {"sites": {"Sr": {"Vzz_1e21_V_per_m2": -2.35, "asymmetry": 0.28, "isotope": "87Sr", "quadrupole_coupling_size_MHz": 17.3, "highest_NQR_line_MHz": 2.87}, "La": {"Vzz_1e21_V_per_m2": -7.88, "asymmetry": 0.26, "isotope": "139La", "quadrupole_coupling_size_MHz": 39.2, "highest_NQR_line_MHz": 8.35}, "Co": {"Vzz_1e21_V_per_m2": -0.94, "asymmetry": 0.18, "Vzz_axis": "along b (towards a neighbouring O)", "isotope": "59Co", "quadrupole_coupling_size_MHz": 9.52, "highest_NQR_line_MHz": 2.03}, "O1": {"Vzz_1e21_V_per_m2": 4.59, "asymmetry": 0.35, "isotope": "17O", "quadrupole_coupling_size_MHz": 2.84, "highest_NQR_line_MHz": 0.834}, "O2": {"Vzz_1e21_V_per_m2": 7.06, "asymmetry": 0.25, "isotope": "17O", "quadrupole_coupling_size_MHz": 4.37, "highest_NQR_line_MHz": 1.3}, "O3": {"Vzz_1e21_V_per_m2": 11.6, "asymmetry": 0.26, "isotope": "17O", "quadrupole_coupling_size_MHz": 7.21, "highest_NQR_line_MHz": 2.13}}}, "structure": {"cell": {"a": 5.366, "b": 12.32, "c": 5.379}, "sites": [["Sr", "4c", 0, 0.1067, 0.25], ["La", "4c", 0, 0.3859, 0.25], ["Co", "4c", 0, 0.7499, 0.25], ["O", "4c", 0, 0.5838, 0.25], ["O", "4c", 0, 0.9069, 0.25], ["O", "8d", 0.25, 0.25, 0]], "relaxed_in": "r²SCAN+U (U = 2.3 eV on Co)", "starting_structure": "a calculated one from the Alexandria database"}, "ground_state": {"method": "r²SCAN+U", "program": "dft", "energy_above_hull_meV_per_atom": 11, "magnetic_order": "none"}, "notes_on_the_results": {"notes": ["By Löwdin's projections, Co's d orbitals hold 7.25 electrons, and dxy + dx²−y² − (dxz + dyz)/2 − dz² is −0.07, with z along the axis of Vzz. These counts move charge from anions to cations, so they compare only between sites with like neighbours, and to about 0.03 electron. A positive imbalance makes Vzz more positive, but uneven p orbitals, which aren't counted, often outweigh it.", "The remaining notes are on the crystal's structure and ground state.", "The crystal's relaxation began in space group Cmc2_1 with 14 atoms in the primitive cell, and ended within 0.03 Å of the higher symmetry of space group Cmcm.", "The crystal lies 11 meV per atom above another structure of this formula, one from our own calculations in space group C2/m."]}, "run_times": {"this_property": ["r²SCAN+U single point with electric field gradients (14 atoms, 200 k-points): 39 s on 4 vCPUs (Intel Xeon).", "r²SCAN+U single point (14 atoms, 200 k-points): 50 s on 4 vCPUs (Intel Xeon).", "Together these used 5.9 vCPU-minutes."]}}